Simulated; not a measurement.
{"formula": "Na5TaS4Cl2", "space_group": "Amm2", "property": "relaxed structure and formation energy", "method": {"name": "r²SCAN+rVV10", "program": "dft"}, "notes": ["A learned potential took the relaxation's first steps, and DFT finished it. No distortion of lower symmetry was looked for, except any that an order of spins or orbitals brings, so the crystal may be unstable against one.", "The values with spin–orbit coupling rest on a further run, with no atom moved. All the others leave it out.", "The hull is built from a list of measured and predicted phases of these elements, in the same method. Most of those were relaxed by a learned potential and then loosely by DFT, which in a few left the potential's cell as it was.", "In our tests the cohesive energies of 22 transition metals missed by 0.4 eV per atom on average, and a compound carries its elements' errors in proportion.", "A label such as Na1 counts that element's sites, in the structure's order.", "The formation energy is relative to bcc Na, bcc Ta, orthorhombic S₈ and Cl₂ molecules.", "Our list of phases has no other structure of this formula, so none was compared.", "The gap in r²SCAN+rVV10 is typically 20 to 30% too narrow, by our tests."], "structure": {"cell": {"a": 8.003, "b": 11.079, "c": 6.726}, "sites": [["Na", "2a", 0, 0, 0], ["Na", "8f", 0.2516, 0.1955, 0.4847], ["Ta", "2b", 0.5, 0, 0.9628], ["S", "4c", 0.2715, 0, 0.7613], ["S", "4e", 0.5, 0.1638, 0.1683], ["Cl", "4d", 0, 0.1954, 0.219]], "relaxed_in": "r²SCAN+rVV10", "before_relaxation": {"source": "a calculated one from the Alexandria database", "space_group": "Amm2", "cell": {"a": 8.108, "b": 11.377, "c": 6.825}, "sites": [["Na", "2a", 0, 0, 0], ["Na", "8f", 0.252, 0.1947, 0.4868], ["Ta", "2b", 0.5, 0, 0.9594], ["S", "4c", 0.2729, 0, 0.7604], ["S", "4e", 0.5, 0.1615, 0.1616], ["Cl", "4d", 0, 0.1936, 0.2203]]}}, "values": {"formation_energy_eV_per_atom": -1.568, "energy_above_hull_meV_per_atom": 41, "cohesive_energy_eV_per_atom": 3.98, "band_gap_eV": 2.99, "gap_is_direct": false, "least_direct_gap_eV": 3.01, "density_g_per_cm3": 2.76, "volume_Å3_per_atom": 24.85, "magnetic_order": "none", "formation_energy_with_spin_orbit_eV_per_atom": -1.567, "band_gap_with_spin_orbit_eV": 2.98, "least_direct_gap_with_spin_orbit_eV": 3.0, "dimensions_of_bonding": 3, "is_polar": true, "nearest_neighbours_Å": {"Ta–S": 2.28, "Na–Cl": 2.62}, "neighbours": {"Na1": "2 Cl at 2.62 Å and 2 S at 2.70 Å [NaCl₂S₂ tetrahedron]", "Na2": "2 Cl at 2.69 and 2.83 Å and 3 S (1 at 2.81, 1 at 2.86 and 1 at 2.93 Å) [distorted NaCl₂S₃ square pyramid]", "Ta": "4 S at 2.28 Å [TaS₄ tetrahedron]", "S1": "1 Ta at 2.28 Å and 3 Na (1 at 2.70 and 2 at 2.86 Å)", "S2": "1 Ta at 2.28 Å and 4 Na (2 at 2.81 and 2 at 2.93 Å)", "Cl": "5 Na (1 at 2.62, 2 at 2.69 and 2 at 2.83 Å)"}, "shortest_distances_of_other_pairs_Å": {"Na–Na": 3.57, "Na–Ta": 3.92}, "lowest_mixture_of_other_formulas": [{"formula": "Na3TaS4", "space_group": "Fdd2", "share_of_atoms": 0.667, "formation_energy_eV_per_atom": -1.339, "structure_is_from": "the Materials Project"}, {"formula": "NaCl", "space_group": "Fm-3m", "share_of_atoms": 0.333, "formation_energy_eV_per_atom": -2.147, "structure_is_from": "the Materials Project"}], "energy_above_that_mixture_meV_per_atom": 41}, "notes_on_the_results": {"notes": ["Through its 2 S and 2 Cl, Na1 shares corners with 12 Na (Na–Cl/S–Na 92 to 112°) and 2 Ta. Through its 3 S and 2 Cl, Na2 shares edges with 4 Na, and corners with 8 Na (Na–Cl/S–Na 92 to 154°) and 3 Ta. Through its 4 S, Ta shares corners with 14 Na.", "No moments survive from a start with parallel spins.", "The band gap is indirect, from the zone-boundary point k = (0.5, 1, 0) to the zone-boundary point k = (0, 1, 0). The least direct gap lies at the zone-boundary point k = (0, 1, 0). Here k is in the reciprocal axes of the conventional cell."], "on_the_method": {"known_error": "On compounds with a large volume per atom in our tests, it missed measured formation enthalpies by 0.06 eV per atom and volumes by 1.7% on average. Its competing phases and elements may have used any of our builds. Put on one zero, their energies agreed within 0.13 meV per atom in nine of ten, but about one magnetic run in fifty ended in another state."}}, "run_times": {"relaxation_and_ground_state": ["The learned potential PET-MAD, first guess at the structure, which DFT may not use (12 atoms): 13 s on 4 vCPUs (Intel Xeon).", "r²SCAN+rVV10 single point, 3 runs (12 atoms): from 8 s (3×3×3 k-mesh) to 20 s (36 k-points, spin-polarised) on 4 vCPUs, summing to 41 s.", "r²SCAN+rVV10 relaxation (12 atoms, 36 k-points, 6 steps): 13 s on 4 vCPUs (AMD EPYC).", "r²SCAN+rVV10 single point with band energies (12 atoms, 36 k-points, bands at 57 k-points): 14 s on 16 vCPUs (AMD EPYC).", "r²SCAN+rVV10 single point with band energies (12 atoms, 36 k-points, bands at 15 k-points): 9 s on 4 vCPUs (AMD EPYC).", "r²SCAN+rVV10+SOC single point with band energies (12 atoms, 3×3×3 k-mesh, bands at 12 k-points): 11 s on 16 vCPUs (Intel Xeon).", "Together these used 12 vCPU-minutes."]}}